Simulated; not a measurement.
{"formula": "RbReO4", "space_group": "I4_1/a", "property": "electric field gradients and quadrupole couplings", "method": {"name": "r²SCAN", "program": "our DFT code", "known_error": "In our tests on 74 crystals, 83 quadrupole couplings of various elements lay typically 10% from the measured ones, and within 25% four times in five, though small ones can be far off."}, "notes": ["The gradients are for atoms at rest. Vzz is the tensor's principal value of largest size. A coupling is the size of eQVzz/h, for the isotope's tabulated quadrupole moment Q (Stone, IAEA, INDC(NDS)-0833, 2021). The gradients are calculated with harder PAW data than usual, which can change the gradients at elements other than Re by about a tenth.", "Spin–orbit coupling is left out, which can move the gradients at and beside Re. In our tests it moved some heavy elements' by next to nothing, and Bi's in Bi₂Se₃ by over half.", "The remaining notes are on the crystal's structure and ground state.", "The gap in r²SCAN is typically 20 to 30% too narrow, by our tests."], "values": {"sites": {"Rb": {"Vzz_1e21_V_per_m2": -1.58, "asymmetry": 0.0, "isotope": "87Rb", "quadrupole_coupling_size_MHz": 5.11, "highest_NQR_line_MHz": 2.56}, "Re": {"Vzz_1e21_V_per_m2": 2.76, "asymmetry": 0.0, "Vzz_axis": "along c", "isotope": "187Re", "quadrupole_coupling_size_MHz": 130, "highest_NQR_line_MHz": 38.9}, "O": {"Vzz_1e21_V_per_m2": 2.81, "asymmetry": 0.13, "isotope": "17O", "quadrupole_coupling_size_MHz": 1.74, "highest_NQR_line_MHz": 0.52}}}, "structure": {"origin_choice": 2, "cell": {"a": 5.89, "c": 12.98}, "sites": [["Rb", "4a", 0, 0.25, 0.125], ["Re", "4b", 0, 0.25, 0.625], ["O", "16f", 0.1181, 0.0399, 0.7012]], "relaxed_in": "r²SCAN", "starting_structure": "a calculated one from the Materials Project"}, "ground_state": {"method": "r²SCAN", "program": "our DFT code", "energy_above_hull_meV_per_atom": 0, "magnetic_order": "none"}, "repeats": [{"of": "a calculation of field gradients", "report": ["Electric field gradients at Re, by VASP in r²SCAN, for the crystal at rest. Vzz is the tensor's principal value of largest size, in 10²¹ V/m², and η its asymmetry. C_Q is the size of eQVzz/h, for ¹⁸⁷Re, which has spin 5/2 and Q = +1940 mb. Every atom is held where it was in our DFT code's calculation of the field gradients.", "Re: Vzz = +2.93 along c and η = 0, so ¹⁸⁷Re has C_Q = 138 MHz and its highest NQR line at 41.3 MHz.", "Vzz at other sites: Rb −1.63, O +2.84.", "Spin–orbit coupling is left out, which can move the gradients at and beside Re.", "In our tests in r²SCAN, gradients of over 10²¹ V/m² differed between the two codes by 2.5% in the median, and by 14% or more at one site in ten. At Re, our DFT code's come from harder PAW data than its usual ones.", "The number of sites follows from the structure, which the repeat holds, so it isn't checked."]}], "notes_on_the_results": {"notes": ["By Löwdin's projections, Re's d orbitals hold 4.59 electrons, and dxy + dx²−y² − (dxz + dyz)/2 − dz² is +0.01, with z along the axis of Vzz. These counts move charge from anions to cations, so they compare only between sites with like neighbours, and to about 0.03 electron. A positive imbalance makes Vzz more positive, but uneven p orbitals, which aren't counted, often outweigh it."]}, "run_times": {"this_property": ["Our DFT code, r²SCAN single point with electric field gradients (12 atoms, 200 k-points, 800 eV cutoff): 26 s on 4 vCPUs (AMD EPYC).", "Our DFT code, r²SCAN single point (12 atoms, 200 k-points): 12 s on 4 vCPUs (AMD EPYC).", "Together these used 2.5 vCPU-minutes."]}}